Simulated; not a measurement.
{"formula": "K3EuSi3O8(OH)2", "space_group": "Pnma", "property": "magnetic ordering temperature, exchange couplings and magnons", "method": {"name": "r²SCAN+U (U = 5.4 eV on Eu) linear response, with a classical Monte Carlo", "program": "The DFT code and UppASD 6.0.2", "known_error": "Our tests had too few crystals with such spins to give its error."}, "notes": ["These values belong to the calculated collinear order, which may well not be the real one, and another order would have others.", "The spins are turned slightly, with all the electrons free to relax, and the energy is mapped on E = −Σ J e·e over pairs of unit vectors, so a positive J favours parallel spins.", "The response is on a k-mesh of 45 points, with 772 empty bands and a smearing of 0.05 eV.", "The Curie–Weiss temperature is much rougher than an ordering temperature, and can have the wrong sign where couplings compete.", "With the same couplings, quantum spins S would have mean-field and Curie–Weiss temperatures (S + 1)/S times as large as these classical ones.", "The model leaves out the spins' dipolar energy, which matters where they order at a few kelvin.", "With a U the couplings and magnons may still be too strong. Classical spins order too low, which can hide that in the temperature.", "The remaining notes are on the crystal's structure and ground state.", "r²SCAN puts Eu's filled 4f levels too high, which narrows the gap of a compound of divalent Eu or closes it, and its volume can be 5% too small. It also binds trivalent Eu too weakly, by about 0.6 eV for each Eu atom beyond its usual error, in our test against measurement.", "Beside the open 4f shell of trivalent Ce, Eu or Yb, the gap in r²SCAN usually opens at the 4f levels, and was 4 to 8 times too narrow in our tests on five oxides.", "r²SCAN can choose the wrong magnetic order, or give one to a crystal that really has none."], "caution": "Some of these results are doubtful; see the notes after them.", "structure": {"cell": {"a": 13.238, "b": 13.584, "c": 5.932}, "sites": [["K", "4c", 0.1259, 0.25, 0.0723], ["K", "8d", 0.1368, 0.0184, 0.4165], ["Eu", "4c", 0.4574, 0.25, 0.9202], ["H", "8d", 0.0733, 0.0619, 0.8902], ["Si", "4c", 0.2486, 0.25, 0.5743], ["Si", "8d", 0.0982, 0.6006, 0.9155], ["O", "4c", 0.1283, 0.25, 0.5583], ["O", "4c", 0.2925, 0.25, 0.8253], ["O", "8d", 0.0317, 0.6274, 0.1357], ["O", "8d", 0.0411, 0.6246, 0.6835], ["O", "8d", 0.1324, 0.0178, 0.9185], ["O", "8d", 0.2102, 0.6536, 0.9295]], "relaxed_in": "r²SCAN", "starting_structure": "a calculated one from the Materials Project"}, "values": {"curie_temperature_K": null}, "ground_state": {"method": "r²SCAN", "program": "dft", "energy_above_hull_meV_per_atom": 0, "magnetic_order": "ferromagnetic", "kind_of_order_is_decided_in_this_method": false}, "notes_on_the_results": {"notes": ["None of the figures below is given as a value, since its Eu has the moment of the trivalent ion, whose real orbital moment cancels its spin, so that the real crystal may lack the model's spins on Eu.", "In this calculation it is an insulator. Its spins are Eu 6.00 μB, with what they induce around them.", "The chief couplings in meV, each with the first atom's number of such neighbours: Eu–Eu −0.01 (2 at 5.93 Å), −0.02 (2 at 6.92 Å).", "All of one atom's couplings add up to: Eu −0.05 meV. The model fades them out between 7 and 14 Å, and each sum is of the faded ones, though the chief couplings are given whole.", "Cooled in UppASD, the model ends in a spiral or canted state, 0.05 meV per spin below this order. In that state the Eu–Eu pairs at 5.93 Å that are parallel in this order have a mean cosine of −1.00, and the Eu–Eu pairs at 6.92 Å that are parallel in this order have a mean cosine of −1.00.", "In a classical Monte Carlo (UppASD) the cooled state orders at 0.09 K, against 0.21 K in mean field. That state isn't the collinear order that was calculated. Couplings from small turns may not hold so far from the calculated order, so they suggest only that turning some spins would lower it. In one direction its order has next to no stiffness, since its layers or chains are hardly coupled or since couplings cancel, and a lone layer or chain of such spins never quite orders. So the Monte Carlo's figure is only an estimate: the temperature at which the order spreads across the finite sample that was simulated, or across one of its layers. Whether and where the real crystal orders would depend on its anisotropy and on quantum fluctuations, which are left out. The Curie–Weiss temperature is −0.20 K for these classical spins.", "In our tests this response put near neighbours' couplings up to about 4 meV too far in favour of the order that it started from. With couplings as weak as these, that can decide whether the order is stable, and raise its temperature and its magnons' energies and speeds.", "The remaining notes are on the crystal's structure and ground state.", "Its Eu has a moment of about 6 μB, which marks it as trivalent, or nearly so. The real trivalent ion has no moment in its ground state, since its orbital moment, which is left out here, cancels its spin. r²SCAN also puts its one empty majority-spin 4f level at or just above the Fermi level, which closes any real gap or makes it far too narrow.", "The magnetic order is undecided, since the lowest states are too close to rank with confidence."]}, "run_times": {"this_property": ["r²SCAN+U single point (76 atoms, 12 k-points, spin-polarised, light settings): 35 s on 16 vCPUs (Intel Xeon).", "r²SCAN+U single point with exchange couplings (76 atoms, 45 k-points, spin-polarised): 27 min on 32 vCPUs (Intel Xeon).", "UppASD, classical Heisenberg Monte Carlo temperature scan with the model's ground state (4 spins and 84 couplings per cell, supercells of some thousands of spins): 44 s on 16 vCPUs (Intel Xeon).", "Together these used 15 vCPU-hours."]}}